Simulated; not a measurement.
{"formula": "ZnInGaO4", "crystal": "ordered InGaZnO4", "space_group": "R3m", "property": "how much a point defect lowers the lattice thermal conductivity", "of": {"defect": "Fe on In's site", "site": "3a (0, 0, 0.2153)", "charge": 2, "unpaired_electrons": 3, "guest's_distance_from_that_site_in_r²SCAN_Å": 0.05, "masses_amu": {"Fe": 55.8, "In": 114.8}, "1e20_per_cm3_as_percent_of_the_atoms": 0.12}, "series": ["Defects on In's site in ordered InGaZnO4, at a charge of +2, as scatterers of heat", "Fe on In's site in ordered InGaZnO4, at each charge, as a scatterer of heat", "Fe on In's site in different crystals, at a charge of +2, as a scatterer of heat"], "method": {"programs": "VASP 6.6.1 for the forces, phono3py 4.13 for three-phonon scattering and the Boltzmann equation, FourPhonon 1.3 for four-phonon scattering, and our own scripts for the sum over the three lowest branches, isotope scattering (by Tamura's formula), relaxations, force constants and T-matrix", "steps": ["The defect's spin and starting structure were taken from a separate search of ours in VASP, among several structures.", "It was relaxed in r²SCAN in supercells of 63 and 175 sites, and from r²SCAN's structure in HSE06 and in PBEsol in 63, each at that method's own lattice constants, in a uniform background charge, with its spin held. Its distances and stretching constants are given for the large supercell in r²SCAN, and for the small one in the other two. ", "In each of those, force constants were calculated for the guest and its first neighbours, and for any far-moved or spin-bearing atoms and their neighbours, by moves of ±0.02 Å, with symmetry used for equivalent atoms. In r²SCAN's small supercell that was done for the nearest 14 atoms, out to about the second neighbours, and every method takes the outer ones' part from there. HSE06 and PBEsol take the change from the small supercell to the large one from r²SCAN. Further out, to about 9 Å, the change in the force constants comes from the defect's strain and the pure crystal's third-order constants.", "Each phonon's rate of scattering is the T-matrix's, which holds to all orders for one defect in an endless crystal (after Mingo and others, 2010). It's averaged over the defect's orientations, multiplied by the concentration, and added to the phonon's other rates. A rate that is given for a frequency is a weighted mean over the phonons within about 12% of it, each scaled to it as the fourth power (or within about 20% and as the square, for the pure crystal's). So near a sharp resonance it can be far from the rate at that very frequency. Mass and bonds interfere, so their separate parts don't add up to the whole. A resonance here is a frequency at which one scattering channel's phase shift rises through an odd multiple of π/2, where that channel scatters as strongly as it can. It may be sharp or very broad, and is counted only if the shift goes on by at least 0.1π before it falls back. The shifts are found with the crystal's spectrum smoothed over about 0.2% of its highest frequency, so a resonance that needs a sharper feature of that spectrum, such as a flat band's edge, isn't counted. In 200 tests on coarser grids of frequencies and wavevectors, 96% gave the same result within 3%. In the others the lowest resonance moved by up to 60%, or was found on only one grid.", "The pure crystal was relaxed in each method, at 0 K and with no thermal expansion. HSE06's was relaxed in r²SCAN with the hybrid's change in the forces and stress added, as found in a supercell of 63 atoms.", "Its harmonic force constants come from moving each atom by ±0.02 Å, in r²SCAN in a supercell of 224 atoms. HSE06's and PBEsol's are those, plus the method's own difference from r²SCAN in 63 atoms. Each supercell has one k-point, away from Γ, and a cutoff of 420 eV. The dipoles' long-range part has VASP's Born charges in PBEsol, and the electronic permittivity in r²SCAN from our DFT code. It's multiplied by 1.07 in HSE06 and 0.89 in PBEsol, as fitted to their distant force constants.", "Its third- and fourth-order constants were fitted to the forces in small, randomly shaken supercells, in r²SCAN and in PBEsol. HSE06 has no fit of its own. It takes r²SCAN's, with the third order multiplied by 0.97, the ratio of the two methods' cubic forces in one shaken supercell.", "The conductivity is the lattice's alone, with three-phonon, four-phonon and natural isotope scattering, and is a mean over directions unless one is named. Relaxation times were summed over a mesh of 4,761 wavevectors, except in the three lowest branches, which our own script summed over 6,000 distinct ones that crowd towards Γ. There the three- and four-phonon rates are interpolated, with the three-phonon ones near Γ calculated on meshes two and four times as fine. For longer waves than were calculated, both are taken to fall as the square of the frequency. What the full solution of the Boltzmann equation adds to the relaxation times' result was taken from a mesh of 729 wavevectors, and the tunnelling between branches was added."], "known_error": "This method missed our pass mark against measurements at 300 K. For 11 impurities that give few free carriers, r²SCAN's added thermal resistivity is typically off by a factor of 1.6, either way, where the mark was 1.5. The worst three are off by 2.5 to 3, and the conductivity itself typically by 22%. Of 21 pairs of their samples that differ clearly, 15 are in the right order. A twelfth impurity gave no result. No oxide is in that check. It's much worse for dopants that give free carriers. For five in Si, 3C-SiC and GaN, the measured added resistivity is typically four times r²SCAN's, and can be far more, probably because the carriers' own scattering is left out. So these values aren't those of a crystal with that many free carriers. The change in the force constants is cut off beyond the nearest atoms, in every method alike. Against r²SCAN's own forces for a frozen sound wave, on ten dopants, that put the bonds' part of the scattering off by about 10% in the middle of the acoustic band, and by a typical factor of 1.5 (2.7 at worst) at the lowest frequencies tested, either way. Against published calculations of 12 defects, r²SCAN's added resistivity is within 40% for nine. For three shallow dopants it's about two to four times smaller than theirs, which we haven't explained."}, "results": {"r²SCAN": {"mean_conductivity_at_300_K_without_free_carriers_W_per_m_K": {"pure": 24.6, "1e17 per cm³": 24.6, "1e18 per cm³": 24.6, "1e19 per cm³": 23.9, "1e20 per cm³": 19.9, "1e21 per cm³": 11.4}, "defects_per_cm3_that_lower_it_by": {"a tenth": 3.9e+19, "half": 7.8e+20}, "with_1e20_defects_per_cm3": {"fall_at_300_K_percent": 19, "added_thermal_resistivity_at_300_K_m_K_per_kW": 9.7, "conductivity_at_300_K_with_part_of_the_scattering_W_per_m_K": {"the change of mass alone": 23.7, "the change of the bonds alone": 20.3}, "other_conductivities_W_per_m_K": {"across c, at 300 K": {"pure": 27.8, "with_defects": 22.0}, "along c, at 300 K": {"pure": 18.2, "with_defects": 15.7}, "at 200 K": {"pure": 43.5, "with_defects": 31.7}, "at 400 K": {"pure": 17.2, "with_defects": 14.7}, "at 600 K": {"pure": 10.6, "with_defects": 9.55}, "with boundaries that limit free paths to 20 nm, at 300 K": {"pure": 5.76, "with_defects": 4.86}, "with boundaries that limit free paths to 100 nm, at 300 K": {"pure": 10.4, "with_defects": 8.06}, "with boundaries that limit free paths to 1000 nm, at 300 K": {"pure": 17.0, "with_defects": 12.9}}, "below_which_half_of_the_heat_is_carried_by_relaxation_times_at_300_K": {"frequency_THz": {"pure": 1.7}, "free_path_nm": {"pure": 180}}, "mean_scattering_rates_of_phonons_at_300_K_per_ns": {"0.5 THz": {"by_the_defects": 0.046, "by_their_mass_alone": 0.0041, "by_their_bonds_alone": 0.042, "in_the_pure_crystal": 1.8}, "1 THz": {"by_the_defects": 0.68, "by_their_mass_alone": 0.063, "by_their_bonds_alone": 0.62, "in_the_pure_crystal": 8.0}, "1.5 THz": {"by_the_defects": 3.5, "by_their_mass_alone": 0.32, "by_their_bonds_alone": 3.4, "in_the_pure_crystal": 21}, "2 THz": {"by_the_defects": 13, "by_their_mass_alone": 0.74, "by_their_bonds_alone": 13, "in_the_pure_crystal": 37}, "3 THz": {"by_the_defects": 64, "by_their_mass_alone": 12, "by_their_bonds_alone": 60, "in_the_pure_crystal": 130}, "4 THz": {"by_the_defects": 96, "by_their_mass_alone": 14, "by_their_bonds_alone": 90, "in_the_pure_crystal": 170}}}, "lowest_resonance": {"frequency_THz": 2.4}, "the_guest's_neighbours": [{"to": "3 O", "distance_Å": 1.9, "stretching_constant_eV_per_Å2": 4.2}, {"to": "3 O", "distance_Å": 1.95, "stretching_constant_eV_per_Å2": 2.6}], "In's_neighbours_in_the_pure_crystal": [{"to": "6 O", "distance_Å": 2.19, "stretching_constant_eV_per_Å2": 4.3}], "principal_stiffnesses_against_moving_that_atom_alone_eV_per_Å2": {"Fe": [17.6, 22.7, 22.7], "In in the pure crystal": [10.3, 19.5, 19.5]}}, "HSE06": {"mean_conductivity_at_300_K_without_free_carriers_W_per_m_K": {"pure": 25.5, "1e17 per cm³": 25.5, "1e18 per cm³": 25.4, "1e19 per cm³": 24.8, "1e20 per cm³": 20.8, "1e21 per cm³": 12.0}, "defects_per_cm3_that_lower_it_by": {"a tenth": 4.3e+19, "half": 8.4e+20}, "with_1e20_defects_per_cm3": {"fall_at_300_K_percent": 18, "added_thermal_resistivity_at_300_K_m_K_per_kW": 8.8, "conductivity_at_300_K_with_part_of_the_scattering_W_per_m_K": {"the change of mass alone": 24.5, "the change of the bonds alone": 21.2}, "other_conductivities_W_per_m_K": {"across c, at 300 K": {"pure": 28.7, "with_defects": 23.1}, "along c, at 300 K": {"pure": 19.1, "with_defects": 16.3}, "at 200 K": {"pure": 44.8, "with_defects": 33.1}, "at 400 K": {"pure": 17.8, "with_defects": 15.3}, "at 600 K": {"pure": 11.0, "with_defects": 9.96}, "with boundaries that limit free paths to 20 nm, at 300 K": {"pure": 5.88, "with_defects": 4.98}, "with boundaries that limit free paths to 100 nm, at 300 K": {"pure": 10.7, "with_defects": 8.37}, "with boundaries that limit free paths to 1000 nm, at 300 K": {"pure": 17.4, "with_defects": 13.5}}, "below_which_half_of_the_heat_is_carried_by_relaxation_times_at_300_K": {"frequency_THz": {"pure": 1.7}, "free_path_nm": {"pure": 180}}, "mean_scattering_rates_of_phonons_at_300_K_per_ns": {"0.5 THz": {"by_the_defects": 0.04, "by_their_mass_alone": 0.0039, "by_their_bonds_alone": 0.036, "in_the_pure_crystal": 1.7}, "1 THz": {"by_the_defects": 0.6, "by_their_mass_alone": 0.06, "by_their_bonds_alone": 0.54, "in_the_pure_crystal": 8.2}, "1.5 THz": {"by_the_defects": 3.1, "by_their_mass_alone": 0.32, "by_their_bonds_alone": 2.9, "in_the_pure_crystal": 20}, "2 THz": {"by_the_defects": 9.9, "by_their_mass_alone": 0.75, "by_their_bonds_alone": 9.3, "in_the_pure_crystal": 35}, "3 THz": {"by_the_defects": 61, "by_their_mass_alone": 11, "by_their_bonds_alone": 62, "in_the_pure_crystal": 120}, "4 THz": {"by_the_defects": 94, "by_their_mass_alone": 13, "by_their_bonds_alone": 83, "in_the_pure_crystal": 170}}}, "lowest_resonance": {"frequency_THz": 2.5}, "the_guest's_neighbours": [{"to": "5 O", "distance_Å": 1.92}, {"to": "1 O", "distance_Å": 1.95}], "In's_neighbours_in_the_pure_crystal": [{"to": "6 O", "distance_Å": 2.19, "stretching_constant_eV_per_Å2": 4.1}], "principal_stiffnesses_against_moving_that_atom_alone_eV_per_Å2": {"Fe": [16.5, 21.2, 21.3], "In in the pure crystal": [10.3, 19.5, 19.5]}}, "PBEsol": {"mean_conductivity_at_300_K_without_free_carriers_W_per_m_K": {"pure": 23.3, "1e17 per cm³": 23.3, "1e18 per cm³": 23.2, "1e19 per cm³": 22.5, "1e20 per cm³": 18.4, "1e21 per cm³": 10.3}, "defects_per_cm3_that_lower_it_by": {"a tenth": 3.4e+19, "half": 6.8e+20}, "with_1e20_defects_per_cm3": {"fall_at_300_K_percent": 21, "added_thermal_resistivity_at_300_K_m_K_per_kW": 11, "conductivity_at_300_K_with_part_of_the_scattering_W_per_m_K": {"the change of mass alone": 22.4, "the change of the bonds alone": 18.7}, "other_conductivities_W_per_m_K": {"across c, at 300 K": {"pure": 26.2, "with_defects": 20.2}, "along c, at 300 K": {"pure": 17.5, "with_defects": 14.8}, "at 200 K": {"pure": 41.0, "with_defects": 29.0}, "at 400 K": {"pure": 16.3, "with_defects": 13.6}, "at 600 K": {"pure": 10.2, "with_defects": 9.02}, "with boundaries that limit free paths to 20 nm, at 300 K": {"pure": 5.48, "with_defects": 4.57}, "with boundaries that limit free paths to 100 nm, at 300 K": {"pure": 9.81, "with_defects": 7.46}, "with boundaries that limit free paths to 1000 nm, at 300 K": {"pure": 16.0, "with_defects": 11.9}}, "below_which_half_of_the_heat_is_carried_by_relaxation_times_at_300_K": {"frequency_THz": {"pure": 1.6}, "free_path_nm": {"pure": 190}}, "mean_scattering_rates_of_phonons_at_300_K_per_ns": {"0.5 THz": {"by_the_defects": 0.062, "by_their_mass_alone": 0.0045, "by_their_bonds_alone": 0.057, "in_the_pure_crystal": 1.9}, "1 THz": {"by_the_defects": 0.93, "by_their_mass_alone": 0.069, "by_their_bonds_alone": 0.87, "in_the_pure_crystal": 8.4}, "1.5 THz": {"by_the_defects": 5.0, "by_their_mass_alone": 0.35, "by_their_bonds_alone": 4.9, "in_the_pure_crystal": 22}, "2 THz": {"by_the_defects": 27, "by_their_mass_alone": 0.82, "by_their_bonds_alone": 28, "in_the_pure_crystal": 40}, "3 THz": {"by_the_defects": 54, "by_their_mass_alone": 11, "by_their_bonds_alone": 47, "in_the_pure_crystal": 120}, "4 THz": {"by_the_defects": 88, "by_their_mass_alone": 17, "by_their_bonds_alone": 84, "in_the_pure_crystal": 190}}}, "lowest_resonance": {"frequency_THz": 2.3}, "the_guest's_neighbours": [{"to": "3 O", "distance_Å": 1.9}, {"to": "2 O", "distance_Å": 1.93}, {"to": "1 O", "distance_Å": 1.96}], "In's_neighbours_in_the_pure_crystal": [{"to": "6 O", "distance_Å": 2.19, "stretching_constant_eV_per_Å2": 4.1}], "principal_stiffnesses_against_moving_that_atom_alone_eV_per_Å2": {"Fe": [17.6, 22.4, 22.4], "In in the pure crystal": [9.7, 18.4, 18.4]}}}, "agreement": "At 300 K, 1e20 of these defects per cm³ lower the mean conductivity by 19% in r²SCAN, 18% in HSE06 and 21% in PBEsol. So the methods roughly agree on the added resistivity, whose largest value is 1.31 times the smallest. Beside that of the In that it replaces, the guest's mean stiffness is 28% higher in r²SCAN, 19% higher in HSE06 and 34% higher in PBEsol. In every method the change of the bonds alone scatters more than that of mass. The lowest resonance is at 2.4 THz in r²SCAN, 2.5 THz in HSE06 and 2.3 THz in PBEsol.", "structure": {"host": {"cell_in_Å": {"r²SCAN": {"a": 3.317, "c": 25.809}, "HSE06": {"a": 3.313, "c": 25.837}, "PBEsol": {"a": 3.317, "c": 25.791}}, "sites_in_r²SCAN": [["Zn", "3a", 0.0, 0.0, -0.0004], ["In", "3a", 0.0, 0.0, 0.2153], ["Ga", "3a", 0.0, 0.0, 0.4313], ["O", "3a", 0.0, 0.0, 0.0973], ["O", "3a", 0.0, 0.0, 0.3548], ["O", "3a", 0.0, 0.0, 0.507], ["O", "3a", 0.0, 0.0, 0.9232]], "starting_structure": "a calculated one from the Materials Project"}, "the_guest's_place_in_r²SCAN_as_fractions_of_the_cell": [0.0, 0.0, 0.217], "nearby_atoms_in_r²SCAN_in_Å_from_the_guest_with_x_along_a_and_y_in_the_plane_of_a_and_b": [["Fe", 0.0, 0.0, 0.0], ["O", -1.41, 0.81, 0.98], ["O", 0.0, -1.63, 0.98], ["O", 1.41, 0.81, 0.98], ["O", 0.0, 1.64, -1.05], ["O", -1.42, -0.82, -1.05], ["O", 1.42, -0.82, -1.05], ["O", 0.0, 0.0, -3.22], ["In", 1.65, -2.85, -0.06], ["In", 1.64, 2.85, -0.06], ["In", -1.64, 2.85, -0.06], ["In", 3.29, -0.01, -0.06], ["In", -3.29, -0.01, -0.06], ["In", -1.65, -2.85, -0.06]]}, "notes": {"on all the methods": ["These values are for this defect alone, spread at random, with no clusters or precipitates. The higher concentrations may be far more than the crystal can dissolve.", "A charged defect comes with free carriers or with other defects that balance its charge, and their own scattering is left out, as is any heat that carriers conduct. For a shallow dopant, the free carriers can scatter more than the dopant does.", "The charge's pull on the ions is included only within the supercell. In 16 tests in r²SCAN, carrying it on to 11 Å by Coulomb's law typically raised the added resistivity by about 10% (from −4 to +21%), so it's probably a little low here, unless other charges screen that pull. The rates at the lowest frequencies typically rose by half, and at most nearly threefold, while some others fell. In 56 more tests it moved the lowest resonance by over 10% in about a tenth, and at most by a factor of two.", "Scattering by the defect's spin, or by its hopping between equivalent distortions, is left out.", "In r²SCAN the defect has less symmetry in the small supercell than in the large one. So where HSE06 and PBEsol split neighbours or stiffnesses that are alike in r²SCAN, that's probably their small supercell's doing.", "Spin–orbit coupling is left out.", "In r²SCAN, the added resistivity at 1e20 per cm³ changes by 0.17% without the finest mesh of wavevectors, by relaxation times, and by 31% if the second neighbours' own force constants come from the strain alone. So the change in the bonds reaches far, and some of it probably lies beyond the atoms that were moved.", "The real material's atoms are disordered, which scatters phonons strongly. This ordered model conducts much better, so a defect lowers its conductivity by a larger share.", "The pure crystal's own force constants and scattering rates were calculated once beforehand, in 1,491 core-hours, which the runs below leave out.", "VASP prints its BRMIX warning once in a charged cell's first, rough run, since that starts from neutral atoms' density. That one is harmless."]}, "run_times": ["r²SCAN relaxation in VASP, 2 runs (63 atoms): 1,518 to 1,631 s each on 16 vCPUs (AMD EPYC).", "r²SCAN force constants in VASP, 5 runs (63 atoms): 1,868 to 3,510 s each on 16 vCPUs (AMD EPYC, Intel Xeon).", "the change in the force constants, and the supercell's stability, 4 runs: 1 to 2 s each on 4 vCPUs (AMD EPYC, Intel Xeon).", "r²SCAN relaxation in VASP, 2 runs (175 atoms): 3,020 to 7,076 s each on 32 vCPUs (AMD EPYC).", "r²SCAN force constants in VASP, 3 runs (175 atoms): 5,643 to 6,712 s each on 32 vCPUs (AMD EPYC, Intel Xeon).", "the T-matrix, and the Boltzmann equation in phono3py, 3 runs: 202 to 262 s each on 16 vCPUs (AMD EPYC, Intel Xeon).", "the scattering's phase shifts, for any resonances, 3 runs: 85 to 100 s each on 16 vCPUs (AMD EPYC).", "HSE06 relaxation in VASP, 2 runs (63 atoms): 823 to 1,694 s each on 32 vCPUs (AMD EPYC, Intel Xeon).", "HSE06 single point, with the orbitals' phases, in VASP (63 atoms): 643 s on 32 vCPUs (AMD EPYC).", "HSE06 force constants in VASP, 5 runs (63 atoms): 2,340 to 4,213 s each on 32 vCPUs (AMD EPYC, Intel Xeon).", "PBEsol relaxation in VASP (63 atoms): 903 s on 16 vCPUs (AMD EPYC).", "PBEsol force constants in VASP (63 atoms): 3,360 s on 16 vCPUs (Intel Xeon)."]}